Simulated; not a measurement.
{"formula": "TiRh4In3", "space_group": "I4/mmm", "property": "surface energy and work function", "of": {"face": "(1 1 4)", "termination": "TiRh4In3, with TiRh4In3 at 2.28 Å beneath it as cut"}, "method": {"name": "r²SCAN on a slab", "program": "dft", "known_error": "In our r²SCAN tests, work functions were 0.2 eV too low on average and up to 0.7 (37 faces of 16 crystals), and five elements' mean surface energies within 21% of measurement; compounds' are untested."}, "notes": ["The surface stress is rough: in our test on one face of a metal, it went from 0.8 to 1.9 N/m with the mesh and the thickness.", "The slab is bare and stoichiometric. A learned potential (PET-OMat) chose its cut and starting positions, from which r²SCAN relaxed it. A reconstruction may have been missed, and no other thickness was tried."], "structure": {"cell": {"a": 4.309, "c": 13.783}, "sites": [["Ti", "2a", 0, 0, 0], ["Rh", "8g", 0, 0.5, 0.1195], ["In", "2b", 0, 0, 0.5], ["In", "4e", 0, 0, 0.2498]], "relaxed_in": "r²SCAN", "starting_structure": "a calculated one from the Alexandria database", "slab": {"atoms": 40, "thickness_A": 11.4, "surface_cell": {"a": 6.09, "b": 9.69, "gamma": 71.7}}}, "values": {"surface_energy_J_per_m2": 1.39, "work_function_eV": 4.62, "tensile_surface_stress_averaged_over_directions_N_per_m": 2.8, "outer_atoms_move_out_from_slab_middle_A": {"Rh": -0.17, "In": {"least": 0.16, "greatest": 0.33}, "Ti": -0.2}}, "ground_state": {"method": "r²SCAN", "program": "dft", "energy_above_hull_meV_per_atom": 1, "magnetic_order": "none"}, "notes_on_the_results": {"notes": ["The cut breaks 21.4 Rh–In (2.71 to 2.81 Å), 7.1 Rh–Rh (3.05 Å), 7.1 Ti–Rh (2.71 Å), 3.6 In–In (3.05 Å) and 3.6 Ti–In (3.05 Å) bonds per nm², for the two new faces together."]}, "run_times": {"this_property": ["The learned potential PET-OMat, first guess at the structure, which DFT may not use (8 atoms): 11 s on 4 vCPUs (AMD EPYC).", "The learned potential PET-OMat, screening and relaxations of candidate slabs, 3 runs (at most 112 atoms): from 29 s (1 face) to 2.6 min (14 faces) on 16 vCPUs, summing to 3.7 min.", "r²SCAN relaxation in a fixed cell, 5 runs (cell with vacuum): from 31 s (16 atoms, 81 k-points, 5 steps) to 2.2 min (48 atoms, 25 k-points, 6 steps) on 16 vCPUs, summing to 6.8 min.", "r²SCAN single point, 7 runs: from 37 s (16 atoms, 832 k-points) to 2.7 min (40 atoms, 81 k-points, cell with vacuum) on 16 vCPUs, summing to 10 min.", "r²SCAN single point, 3 runs: from 36 s (16 atoms, 169 k-points, cell with vacuum) to 1.7 min (8 atoms, 1,664 k-points) on 4 vCPUs (Intel Xeon), summing to 3.2 min.", "Together these used 5.8 vCPU-hours.", "These runs were for 5 cuts of its faces together."]}}